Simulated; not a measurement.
{"formula": "SrLaAuS3", "space_group": "Cmcm", "property": "Seebeck coefficient against doping and temperature", "of": {"carriers": "electrons"}, "method": {"name": "Boltzmann equation at a constant relaxation time, on r²SCAN's bands with spin–orbit coupling", "program": "The DFT code and BoltzTraP2 26.3.1", "known_error": "In our only tests with gaps over 1 eV in r²SCAN, on three oxides and TiCoSb, whose gaps reach 2.2 eV, it fell short of all 14 measured coefficients, typically by a third. Our checks add no k-points between the lines that a note describes, so a value can occasionally be off by several times what they show, above all where many bands cross near an edge, as in a supercell."}, "notes": ["Each mass is that of one parabolic band with as many electrons and the same conductivity or Seebeck coefficient.", "The values without an axis are for grains of all orientations side by side.", "While one sign of carrier conducts, the coefficient depends on how the relaxation time changes with energy, and not on its length. The second set of values has scattering in proportion to the density of states, which in doped crystals missed measurements by more, nearly always falling short, and sometimes had the wrong sign.", "Doping only moves the Fermi level in the static crystal's bands, which is crude at 10²¹ per cm³. Phonon drag and polarons are left out, and whether the crystal can be so doped or so heated isn't calculated.", "The remaining notes are on the crystal's structure and ground state.", "The gap in r²SCAN is typically 20 to 30% too narrow, by our tests."], "values": {"net_doping_per_cm3": [1e+18, 1e+19, 1e+20, 1e+21], "seebeck_coefficient_microvolt_per_K": {"300 K": [-345, -164, -76, -42], "600 K": [-474, -285, -152, -77], "900 K": [-580, -386, -221, -107]}, "seebeck_coefficient_with_scattering_by_density_of_states_microvolt_per_K": {"300 K": [-293, -114, 27, -13], "600 K": [-384, -191, -25, -2], "900 K": [-456, -261, -81, 1]}, "seebeck_coefficient_by_axis_microvolt_per_K": {"a": {"300 K": [-347, -166, -90, -52], "600 K": [-492, -305, -180, -95], "900 K": [-614, -421, -255, -129]}, "b": {"300 K": [-344, -162, -63, -32], "600 K": [-459, -268, -124, -41], "900 K": [-546, -351, -180, -57]}, "c": {"300 K": [-344, -163, -69, -27], "600 K": [-465, -275, -136, -56], "900 K": [-560, -366, -198, -82]}}, "conductivity_over_relaxation_time_1e18_per_ohm_m_s": {"300 K": [0.084, 0.81, 5.8, 26], "600 K": [0.066, 0.63, 4.8, 25], "900 K": [0.046, 0.45, 3.8, 24]}, "conductivity_over_relaxation_time_by_axis_1e18_per_ohm_m_s": {"a": {"300 K": [0.093, 0.9, 7.0, 47], "600 K": [0.077, 0.75, 6.2, 46], "900 K": [0.061, 0.61, 5.5, 44]}, "b": {"300 K": [0.08, 0.77, 5.2, 15], "600 K": [0.06, 0.57, 3.9, 13], "900 K": [0.037, 0.36, 2.8, 12]}, "c": {"300 K": [0.079, 0.76, 5.2, 18], "600 K": [0.06, 0.57, 4.1, 17], "900 K": [0.039, 0.38, 3.1, 16]}}, "undoped_seebeck_coefficient_microvolt_per_K": {"900 K": -734}, "undoped_seebeck_coefficient_with_scattering_by_density_of_states_microvolt_per_K": {"900 K": -1039}, "undoped_seebeck_coefficient_by_axis_microvolt_per_K": {"a": {"900 K": -693}, "b": {"900 K": -812}, "c": {"900 K": -732}}, "undoped_conductivity_over_relaxation_time_1e18_per_ohm_m_s": {"900 K": 4e-05}, "undoped_conductivity_over_relaxation_time_by_axis_1e18_per_ohm_m_s": {"a": {"900 K": 5.6e-05}, "b": {"900 K": 3.1e-05}, "c": {"900 K": 3.4e-05}}, "undoped_carriers_of_each_sign_per_cm3": {"900 K": 710000000000000.0}, "fermi_level_above_the_conduction_band_bottom_eV": {"300 K": [-0.04, 0.04, 0.18, 0.37], "600 K": [-0.15, -0.02, 0.14, 0.36], "900 K": [-0.3, -0.12, 0.08, 0.34]}, "conductivity_mass_in_electron_masses": {"300 K": [0.33, 0.35, 0.49, 1.1], "600 K": [0.43, 0.45, 0.59, 1.1], "900 K": [0.61, 0.63, 0.74, 1.2]}, "seebeck_mass_in_electron_masses": {"300 K": [0.31, 0.32, 0.57, 1.4], "600 K": [0.43, 0.45, 0.67, 1.3], "900 K": [0.65, 0.67, 0.82, 1.3]}, "highest_power_factor_over_relaxation_time_1e10_W_per_m_K2_s": {"300 K": 4.8, "600 K": 16, "900 K": 28}, "doping_at_that_power_factor_per_cm3": {"300 K": 9e+20, "600 K": 7e+20, "900 K": 7e+20}, "seebeck_coefficient_at_that_power_factor_microvolt_per_K": {"300 K": -45, "600 K": -91, "900 K": -123}, "with_a_coefficient_of_at_least_100_microvolt_per_K": {"highest_power_factor_over_relaxation_time_1e10_W_per_m_K2_s": {"300 K": null, "600 K": 15}, "doping_at_that_power_factor_per_cm3": {"300 K": null, "600 K": 5e+20}, "seebeck_coefficient_at_that_power_factor_microvolt_per_K": {"300 K": null, "600 K": -101}}, "gap_of_these_bands_eV": 1.9}, "structure": {"cell": {"a": 4.126, "b": 13.342, "c": 10.78}, "sites": [["Sr", "4c", 0, 0.2474, 0.25], ["La", "4a", 0, 0, 0], ["Au", "4c", 0, 0.5282, 0.25], ["S", "4c", 0, 0.9107, 0.25], ["S", "8f", 0, 0.3559, 0.569]], "relaxed_in": "r²SCAN", "starting_structure": "a calculated one from the Open Quantum Materials Database"}, "ground_state": {"method": "r²SCAN", "program": "dft", "energy_above_hull_meV_per_atom": 77, "magnetic_order": "none"}, "notes_on_the_results": {"notes": ["The bands have a gap of 1.90 eV, against a gap of 1.97 eV without spin–orbit coupling. r²SCAN puts empty f bands too low and filled ones too high, so these results would be unreliable if the narrow f bands of La lay near a band edge, which this calculation doesn't tell.", "Within 0.3 eV of their bottom, the conduction bands have minima at Γ (one valley) and at a point near k = (0, 0.73, 0) (2 valleys, 0.20 eV higher). Here k is in the reciprocal axes of the conventional cell. Valleys with a barrier of under 15 meV between them count as one. Where two bands cross, the interpolation can make the crossing look like a valley.", "The sums count the calculated bands' states within 1.2 eV of the band edges, with BoltzTraP2's limit on the Fermi function's argument (fd._FD_XMAX) set to 60. For the second set, our script finds the mean squared velocity at each energy in bins of 0.005 meV, on up to eight randomly shifted k-meshes.", "BoltzTraP2 interpolated the bands from 268 k-points that symmetry leaves distinct, and misses further points near the edges by about 1 meV. The crystal's lattice planes lie up to 10.8 Å apart, so each k-point near a band edge was put on a line of 12 across the zone, at right angles to those planes. As a check, the sums were repeated with lines of half as many, and with a Fourier series that is smoother from one line to the next, each time with other random shifts. That changes the given tables of Seebeck coefficients and conductivities by 3% or less, with a coefficient's size taken as at least 86 μV/K and at most 500. Any that it changes by over 5%, or doesn't give, is null, as is an axis's coefficient wherever its conductivity is. So is any mass or power factor that rests on one, or itself changes by over 10%, or whose best doping isn't settled.", "The undoped values hang on the gap, and the coefficient above all on the assumption that electrons and holes have the same relaxation time. At 900 K they hold only for a perfect crystal, since a real one's defects can outnumber so few carriers. At 300 and 600 K so few carriers cross the gap that they aren't given.", "The highest power factor is sought among the dopings of 10¹⁷ to 10²¹ per cm³ that give the coefficient the carriers' own sign, and leave the Fermi level within 0.5 eV of the gap. At 300 and 600 K its coefficient is under 100 μV/K in size, so the carriers' own conduction of heat would leave a poor thermoelectric."]}, "run_times": {"this_property": ["r²SCAN+SOC single point with band energies, 3 runs (12 atoms, 48 k-points): from 22 s (bands at 25 k-points) to 33 s (bands at 61 k-points) on 16 vCPUs (Intel Xeon), summing to 85 s.", "r²SCAN+SOC single point with band energies (12 atoms, 48 k-points, bands at 182 k-points): 2.6 min on 16 vCPUs (Intel Xeon).", "BoltzTraP2, band interpolation and Boltzmann transport, 3 runs (12 atoms, 12 bands): from 8 s (178 irreducible k-points) to 11 s (268 irreducible k-points) on 4 vCPUs (AMD EPYC), summing to 29 s.", "BoltzTraP2, band interpolation and search for valleys (12 atoms, 12 bands, 92 irreducible k-points): 2 s on 4 vCPUs (AMD EPYC).", "Together these used 66 vCPU-minutes."]}}